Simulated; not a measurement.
{"material": "amorphous Ta₀.₉La₀.₁O₁.₄₆N₀.₆₃ on GaN", "family": "amorphous insulators on GaN and silicon carbide", "design": {"channel": "GaN", "host": "Ta", "guest": "La", "share": 0.1, "nitrogen": 0.3}, "what": "one periodic stack of amorphous Ta₀.₉La₀.₁O₁.₄₆N₀.₆₃ and GaN(0001), with two interfaces", "formula": "Ga120La3Ta31H18N144O55", "method": "Quenched from the melt with the learned potential PET-MAD, and partly relaxed in r²SCAN with the channel's inner planes held. The barriers use this stack's line-up, HSE06 edges for the channel, and dielectric-dependent PBE0 edges for the vibrating glass. The channel is two mirrored halves, whose backs are capped with hydrogen and face each other across a gap.", "check_against_measurements": {"summary": "Barriers for holes were compared with 18 photoemission values from three groups, mostly of simple oxides on GaN. A change of insulator within one group's values was 0.63 eV off, against 1.03 eV for predicting no change, but among the metal oxides alone it was hardly better than predicting no change. Barriers for electrons failed the same check (1.6 eV off, no better than no change), and oxynitrides, the interface's own dipole and the other properties are unchecked.", "properties": {"barrier for holes": {"bar": "missed, with an error in a change of 0.63 eV, where 0.5 was allowed and predicting no change gives 1.03", "least_change_taken_as_resolved": "0.65 eV"}}, "failed": {"barrier for electrons": "an error in a change of 1.63 eV, against a bar of 0.50 and 1.60 for predicting no change"}}, "known_limit": "Against 12 measured cases on GaN and SiC, ten of this method's conduction edges were within about 0.8 eV, as often high as low. MgO's was about 3 eV too low, and that of an oxide of Al and Ti 1.5 eV too high. So a change in the barrier for electrons between insulators was no better than predicting none.", "caveats": ["By our own rule, a cell is partly crystallised if its cations' strongest Bragg peak is over half a perfect crystal's. Glassy ones have 0.15 to 0.4 of it, and some lie between.", "The hybrid's gaps of these glasses can miss those of real films by about 2 eV either way. Silica's is 9.9 eV against a measured 8.9 (Afanas'ev and Stesmans, 2000), and MgO's barriers on GaN are 2.3 eV for holes and 0.1 for electrons, against a measured 1.2 and 2.8 (Supardan and colleagues, 2019)."], "against_photoemission": "This very pair wasn't compared. In the check's Ta₂O₅ on GaN, the insulator's conduction edge over the channel's valence edge is 0.78 eV above one group's measured value, and the barrier for holes is 0.44 eV above one group's measured value. Nitrogen moves the valence edge, and this design may miss by another amount.", "quench_ps": 13.8, "partly_crystallised": false, "strongest_bragg_peak_of_the_cations": 0.229, "barriers_ev": {"electrons": 0.614, "holes": 0.207}, "r2scan_gap_at_one_k_point_ev": 1.79, "largest_force_left_ev_angstrom": 0.109, "structure_from_learned_potential": {"lattice_angstrom": [[9.567, 5.524, 0.0], [-9.567, 5.524, 0.0], [0.0, 0.0, 46.507]], "sites_fractional": [["Ga", 0.9974, 0.5069, 0.6035], ["Ga", 0.1612, 0.8348, 0.6053], ["Ga", 0.9983, 0.0048, 0.603], ["Ga", 0.1625, 0.3372, 0.6031], ["Ga", 0.332, 0.6687, 0.6025], ["Ga", 0.3299, 0.1667, 0.6006], ["Ga", 0.4997, 0.5005, 0.6009], ["Ga", 0.664, 0.8367, 0.6016], ["Ga", 0.4963, 0.0012, 0.6027], ["Ga", 0.6607, 0.3328, 0.6036], ["Ga", 0.8258, 0.6684, 0.6048], ["Ga", 0.8304, 0.1717, 0.6036], ["N", 0.1653, 0.6708, 0.5902], ["N", 0.3277, 0.9969, 0.5892], ["N", 0.1655, 0.1718, 0.5889], ["N", 0.3314, 0.501, 0.5898], ["N", 0.4965, 0.8351, 0.5889], ["N", 0.4967, 0.3318, 0.5883], ["N", 0.6649, 0.6714, 0.5889], ["N", 0.8321, 0.005, 0.5895], ["N", 0.6638, 0.1682, 0.589], ["N", 0.8268, 0.5024, 0.5899], ["N", 0.9941, 0.8345, 0.5903], ["N", 0.9962, 0.3387, 0.5896], ["Ga", 0.1663, 0.6675, 0.5479], ["Ga", 0.3323, 0.9986, 0.5474], ["Ga", 0.1664, 0.1675, 0.5471], ["Ga", 0.3328, 0.4998, 0.5474], ["Ga", 0.4995, 0.8336, 0.5471], ["Ga", 0.5003, 0.3328, 0.5468], ["Ga", 0.6676, 0.6677, 0.5471], ["Ga", 0.8336, 0.0011, 0.5475], ["Ga", 0.6667, 0.1671, 0.5474], ["Ga", 0.8322, 0.5004, 0.5479], ["Ga", 0.9991, 0.8331, 0.5481], ["Ga", 0.9991, 0.334, 0.5476], ["N", 0.0, 0.5, 0.5337], ["N", 0.1667, 0.8333, 0.5337], ["N", 0.0, 0.0, 0.5337], ["N", 0.1667, 0.3333, 0.5337], ["N", 0.3333, 0.6667, 0.5337], ["N", 0.3333, 0.1667, 0.5337], ["N", 0.5, 0.5, 0.5337], ["N", 0.6667, 0.8333, 0.5337], ["N", 0.5, 0.0, 0.5337], ["N", 0.6667, 0.3333, 0.5337], ["N", 0.8333, 0.6667, 0.5337], ["N", 0.8333, 0.1667, 0.5337], ["Ga", 0.0, 0.5, 0.4916], ["Ga", 0.1667, 0.8333, 0.4916], ["Ga", 0.0, 0.0, 0.4916], ["Ga", 0.1667, 0.3333, 0.4916], ["Ga", 0.3333, 0.6667, 0.4916], ["Ga", 0.3333, 0.1667, 0.4916], ["Ga", 0.5, 0.5, 0.4916], ["Ga", 0.6667, 0.8333, 0.4916], ["Ga", 0.5, 0.0, 0.4916], ["Ga", 0.6667, 0.3333, 0.4916], ["Ga", 0.8333, 0.6667, 0.4916], ["Ga", 0.8333, 0.1667, 0.4916], ["N", 0.1667, 0.6667, 0.4778], ["N", 0.3333, 1.0, 0.4778], ["N", 0.1667, 0.1667, 0.4778], ["N", 0.3333, 0.5, 0.4778], ["N", 0.5, 0.8333, 0.4778], ["N", 0.5, 0.3333, 0.4778], ["N", 0.6667, 0.6667, 0.4778], ["N", 0.8333, 1.0, 0.4778], ["N", 0.6667, 0.1667, 0.4778], ["N", 0.8333, 0.5, 0.4778], ["N", 0.0, 0.8333, 0.4778], ["N", 1.0, 0.3333, 0.4778], ["Ga", 0.1667, 0.6667, 0.4358], ["Ga", 0.3333, 1.0, 0.4358], ["Ga", 0.1667, 0.1667, 0.4358], ["Ga", 0.3333, 0.5, 0.4358], ["Ga", 0.5, 0.8333, 0.4358], ["Ga", 0.5, 0.3333, 0.4358], ["Ga", 0.6667, 0.6667, 0.4358], ["Ga", 0.8333, 1.0, 0.4358], ["Ga", 0.6667, 0.1667, 0.4358], ["Ga", 0.8333, 0.5, 0.4358], ["Ga", 0.0, 0.8333, 0.4358], ["Ga", 1.0, 0.3333, 0.4358], ["N", 0.0, 0.5, 0.422], ["N", 0.1667, 0.8333, 0.422], ["N", 0.0, 0.0, 0.422], ["N", 0.1667, 0.3333, 0.422], ["N", 0.3333, 0.6667, 0.422], ["N", 0.3333, 0.1667, 0.422], ["N", 0.5, 0.5, 0.422], ["N", 0.6667, 0.8333, 0.422], ["N", 0.5, 0.0, 0.422], ["N", 0.6667, 0.3333, 0.422], ["N", 0.8333, 0.6667, 0.422], ["N", 0.8333, 0.1667, 0.422], ["Ga", 0.0, 0.5, 0.3799], ["Ga", 0.1667, 0.8333, 0.3799], ["Ga", 0.0, 0.0, 0.3799], ["Ga", 0.1667, 0.3333, 0.3799], ["Ga", 0.3333, 0.6667, 0.3799], ["Ga", 0.3333, 0.1667, 0.3799], ["Ga", 0.5, 0.5, 0.3799], ["Ga", 0.6667, 0.8333, 0.3799], ["Ga", 0.5, 0.0, 0.3799], ["Ga", 0.6667, 0.3333, 0.3799], ["Ga", 0.8333, 0.6667, 0.3799], ["Ga", 0.8333, 0.1667, 0.3799], ["N", 0.1667, 0.6667, 0.3662], ["N", 0.3333, 1.0, 0.3662], ["N", 0.1667, 0.1667, 0.3662], ["N", 0.3333, 0.5, 0.3662], ["N", 0.5, 0.8333, 0.3662], ["N", 0.5, 0.3333, 0.3662], ["N", 0.6667, 0.6667, 0.3662], ["N", 0.8333, 1.0, 0.3662], ["N", 0.6667, 0.1667, 0.3662], ["N", 0.8333, 0.5, 0.3662], ["N", 0.0, 0.8333, 0.3662], ["N", 1.0, 0.3333, 0.3662], ["H", 0.3333, 1.0, 0.3442], ["H", 0.1667, 0.1667, 0.3442], ["H", 0.3333, 0.5, 0.3442], ["H", 0.5, 0.8333, 0.3442], ["H", 0.6667, 0.6667, 0.3442], ["H", 0.6667, 0.1667, 0.3442], ["H", 0.8333, 0.5, 0.3442], ["H", 0.0, 0.8333, 0.3442], ["H", 1.0, 0.3333, 0.3442], ["Ga", 0.0037, 0.5041, 0.0011], ["Ga", 0.1732, 0.837, 0.9992], ["Ga", 0.0022, 0.0035, 0.0016], ["Ga", 0.1725, 0.3352, 0.0003], ["Ga", 0.3406, 0.6698, 0.9985], ["Ga", 0.335, 0.1693, 0.9974], ["Ga", 0.5022, 0.4986, 0.0001], ["Ga", 0.6709, 0.8344, 0.0027], ["Ga", 0.5073, 0.004, 0.9987], ["Ga", 0.6691, 0.3362, 0.9996], ["Ga", 0.8336, 0.6635, 0.0025], ["Ga", 0.8375, 0.1704, 0.0002], ["N", 0.1733, 0.6696, 0.0129], ["N", 0.3405, 0.005, 0.0123], ["N", 0.1686, 0.1686, 0.0141], ["N", 0.3371, 0.5021, 0.0133], ["N", 0.5037, 0.837, 0.0139], ["N", 0.5016, 0.3336, 0.0138], ["N", 0.6676, 0.6659, 0.0144], ["N", 0.8356, 0.0035, 0.0147], ["N", 0.6705, 0.1704, 0.0132], ["N", 0.8365, 0.4995, 0.0147], ["N", 0.0023, 0.8337, 0.0141], ["N", 0.0053, 0.3363, 0.0137], ["Ga", 0.1681, 0.6675, 0.0554], ["Ga", 0.3347, 0.0014, 0.0549], ["Ga", 0.1676, 0.1672, 0.0558], ["Ga", 0.3339, 0.5005, 0.0556], ["Ga", 0.4997, 0.834, 0.0558], ["Ga", 0.4998, 0.3329, 0.0555], ["Ga", 0.6664, 0.6661, 0.0564], ["Ga", 0.8341, 0.0009, 0.0564], ["Ga", 0.6669, 0.1671, 0.0555], ["Ga", 0.8334, 0.4992, 0.0564], ["Ga", 0.0008, 0.8335, 0.0559], ["Ga", 0.0008, 0.3334, 0.0558], ["N", 0.0, 0.5, 0.0696], ["N", 0.1667, 0.8333, 0.0696], ["N", 0.0, 0.0, 0.0696], ["N", 0.1667, 0.3333, 0.0696], ["N", 0.3333, 0.6667, 0.0696], ["N", 0.3333, 0.1667, 0.0696], ["N", 0.5, 0.5, 0.0696], ["N", 0.6667, 0.8333, 0.0696], ["N", 0.5, 0.0, 0.0696], ["N", 0.6667, 0.3333, 0.0696], ["N", 0.8333, 0.6667, 0.0696], ["N", 0.8333, 0.1667, 0.0696], ["Ga", 0.0, 0.5, 0.1117], ["Ga", 0.1667, 0.8333, 0.1117], ["Ga", 0.0, 0.0, 0.1117], ["Ga", 0.1667, 0.3333, 0.1117], ["Ga", 0.3333, 0.6667, 0.1117], ["Ga", 0.3333, 0.1667, 0.1117], ["Ga", 0.5, 0.5, 0.1117], ["Ga", 0.6667, 0.8333, 0.1117], ["Ga", 0.5, 0.0, 0.1117], ["Ga", 0.6667, 0.3333, 0.1117], ["Ga", 0.8333, 0.6667, 0.1117], ["Ga", 0.8333, 0.1667, 0.1117], ["N", 0.1667, 0.6667, 0.1255], ["N", 0.3333, 1.0, 0.1255], ["N", 0.1667, 0.1667, 0.1255], ["N", 0.3333, 0.5, 0.1255], ["N", 0.5, 0.8333, 0.1255], ["N", 0.5, 0.3333, 0.1255], ["N", 0.6667, 0.6667, 0.1255], ["N", 0.8333, 1.0, 0.1255], ["N", 0.6667, 0.1667, 0.1255], ["N", 0.8333, 0.5, 0.1255], ["N", 0.0, 0.8333, 0.1255], ["N", 1.0, 0.3333, 0.1255], ["Ga", 0.1667, 0.6667, 0.1675], ["Ga", 0.3333, 1.0, 0.1675], ["Ga", 0.1667, 0.1667, 0.1675], ["Ga", 0.3333, 0.5, 0.1675], ["Ga", 0.5, 0.8333, 0.1675], ["Ga", 0.5, 0.3333, 0.1675], ["Ga", 0.6667, 0.6667, 0.1675], ["Ga", 0.8333, 1.0, 0.1675], ["Ga", 0.6667, 0.1667, 0.1675], ["Ga", 0.8333, 0.5, 0.1675], ["Ga", 0.0, 0.8333, 0.1675], ["Ga", 1.0, 0.3333, 0.1675], ["N", 0.0, 0.5, 0.1813], ["N", 0.1667, 0.8333, 0.1813], ["N", 0.0, 0.0, 0.1813], ["N", 0.1667, 0.3333, 0.1813], ["N", 0.3333, 0.6667, 0.1813], ["N", 0.3333, 0.1667, 0.1813], ["N", 0.5, 0.5, 0.1813], ["N", 0.6667, 0.8333, 0.1813], ["N", 0.5, 0.0, 0.1813], ["N", 0.6667, 0.3333, 0.1813], ["N", 0.8333, 0.6667, 0.1813], ["N", 0.8333, 0.1667, 0.1813], ["Ga", 0.0, 0.5, 0.2234], ["Ga", 0.1667, 0.8333, 0.2234], ["Ga", 0.0, 0.0, 0.2234], ["Ga", 0.1667, 0.3333, 0.2234], ["Ga", 0.3333, 0.6667, 0.2234], ["Ga", 0.3333, 0.1667, 0.2234], ["Ga", 0.5, 0.5, 0.2234], ["Ga", 0.6667, 0.8333, 0.2234], ["Ga", 0.5, 0.0, 0.2234], ["Ga", 0.6667, 0.3333, 0.2234], ["Ga", 0.8333, 0.6667, 0.2234], ["Ga", 0.8333, 0.1667, 0.2234], ["N", 0.1667, 0.6667, 0.2371], ["N", 0.3333, 1.0, 0.2371], ["N", 0.1667, 0.1667, 0.2371], ["N", 0.3333, 0.5, 0.2371], ["N", 0.5, 0.8333, 0.2371], ["N", 0.5, 0.3333, 0.2371], ["N", 0.6667, 0.6667, 0.2371], ["N", 0.8333, 1.0, 0.2371], ["N", 0.6667, 0.1667, 0.2371], ["N", 0.8333, 0.5, 0.2371], ["N", 0.0, 0.8333, 0.2371], ["N", 1.0, 0.3333, 0.2371], ["H", 0.3333, 1.0, 0.2591], ["H", 0.1667, 0.1667, 0.2591], ["H", 0.3333, 0.5, 0.2591], ["H", 0.5, 0.8333, 0.2591], ["H", 0.6667, 0.6667, 0.2591], ["H", 0.6667, 0.1667, 0.2591], ["H", 0.8333, 0.5, 0.2591], ["H", 0.0, 0.8333, 0.2591], ["H", 1.0, 0.3333, 0.2591], ["Ta", 0.6709, 0.4875, 0.9327], ["O", 0.5528, 0.3076, 0.7497], ["O", 0.8109, 0.6687, 0.646], ["O", 0.4985, 0.3335, 0.6898], ["Ta", 0.3073, 0.3105, 0.9312], ["O", 0.4389, 0.9802, 0.885], ["O", 0.2378, 0.1014, 0.7462], ["O", 0.2232, 0.5625, 0.6999], ["Ta", 0.8248, 0.7136, 0.885], ["Ta", 0.4817, 0.1535, 0.6654], ["Ta", 0.8281, 0.8691, 0.7135], ["O", 0.002, 0.042, 0.807], ["O", 0.6478, 0.8958, 0.8256], ["La", 0.3166, 0.8356, 0.921], ["Ta", 0.0394, 0.5024, 0.7189], ["N", 0.9272, 0.8893, 0.7477], ["N", 0.6477, 0.3182, 0.6452], ["O", 0.8345, 0.6584, 0.9617], ["Ta", 0.3869, 0.6628, 0.6799], ["O", 0.0657, 0.6753, 0.7046], ["O", 0.8665, 0.3373, 0.7925], ["O", 0.5451, 0.0089, 0.9581], ["N", 0.8575, 0.8845, 0.8666], ["N", 0.316, 0.2021, 0.959], ["Ta", 0.3046, 0.8811, 0.7848], ["O", 0.127, 0.1968, 0.911], ["N", 0.9742, 0.3407, 0.9004], ["N", 0.8479, 0.1726, 0.9585], ["O", 0.2369, 0.6989, 0.7971], ["N", 0.1263, 0.6506, 0.897], ["O", 0.857, 0.1234, 0.8505], ["O", 0.6613, 0.5599, 0.852], ["Ta", 0.4861, 0.4153, 0.7726], ["O", 0.0258, 0.4818, 0.8416], ["O", 0.4406, 0.9752, 0.8104], ["O", 0.9858, 0.8682, 0.6892], ["N", 0.513, 0.0184, 0.6437], ["N", 0.6746, 0.6653, 0.9139], ["O", 0.9972, 0.4852, 0.9609], ["Ta", 0.0696, 0.02, 0.7705], ["O", 0.5077, 0.8521, 0.6932], ["O", 0.5346, 0.599, 0.7814], ["Ta", 0.0477, 0.4947, 0.8024], ["Ta", 0.567, 0.3812, 0.8712], ["N", 0.9737, 0.5291, 0.6438], ["N", 0.7987, 0.5107, 0.9026], ["O", 0.6733, 0.3666, 0.9609], ["Ta", 0.8312, 0.3737, 0.6641], ["N", 0.9247, 0.6531, 0.8546], ["O", 0.6575, 0.8582, 0.6413], ["O", 0.3315, 0.1416, 0.6407], ["Ta", 0.3173, 0.2244, 0.715], ["O", 0.5121, 0.5135, 0.9597], ["N", 0.802, 0.5011, 0.6864], ["Ta", 0.2759, 0.3496, 0.8338], ["O", 0.9926, 0.824, 0.9076], ["O", 0.389, 0.5278, 0.8472], ["O", 0.6778, 0.4458, 0.7941], ["Ta", 0.6301, 0.5188, 0.6732], ["O", 0.6837, 0.8431, 0.9621], ["La", 0.4539, 0.6912, 0.8135], ["Ta", 0.8216, 0.6182, 0.8202], ["O", 0.8028, 0.0498, 0.9063], ["O", 0.3601, 0.512, 0.914], ["N", 0.3282, 0.3055, 0.7951], ["O", 0.1639, 0.9235, 0.7878], ["N", 0.3232, 0.0636, 0.693], ["O", 0.542, 0.4983, 0.6385], ["Ta", 0.5043, 0.6569, 0.9329], ["O", 0.8577, 0.45, 0.7397], ["N", 0.3554, 0.3944, 0.7402], ["N", 0.1603, 0.8412, 0.959], ["N", 0.0303, 0.0529, 0.6427], ["N", 0.1899, 0.4316, 0.8054], ["O", 0.057, 0.1865, 0.7585], ["Ta", 0.0012, 0.3407, 0.9427], ["O", 0.4015, 0.2859, 0.8504], ["O", 0.8358, 0.0204, 0.6889], ["O", 0.6199, 0.118, 0.6948], ["O", 0.1703, 0.3553, 0.9586], ["Ta", 0.9701, 0.5241, 0.8803], ["N", 0.8261, 0.1757, 0.6459], ["Ta", 0.0177, 0.1876, 0.6657], ["O", 0.6854, 0.9111, 0.7349], ["Ta", 0.8396, 0.9534, 0.832], ["O", 0.545, 0.835, 0.9158], ["N", 0.4944, 0.3562, 0.9106], ["O", 0.6644, 0.2963, 0.8595], ["Ta", 0.9937, 0.8285, 0.9475], ["O", 0.4065, 0.902, 0.7492], ["Ta", 0.9718, 0.6831, 0.669], ["Ta", 0.7312, 0.3397, 0.7664], ["O", 0.3796, 0.6852, 0.9597], ["O", 0.9866, 0.9814, 0.9621], ["Ta", 0.5806, 0.9951, 0.7292], ["O", 0.1347, 0.3399, 0.6425], ["N", 0.1126, 0.4814, 0.7544], ["O", 0.7163, 0.6884, 0.701], ["O", 0.9527, 0.3418, 0.6937], ["La", 0.599, 0.0617, 0.8551], ["Ta", 0.975, 0.1781, 0.8861], ["Ta", 0.6666, 0.0046, 0.6622], ["O", 0.4759, 0.5646, 0.6843], ["Ta", 0.6907, 0.9904, 0.9409], ["O", 0.3414, 0.6672, 0.6423], ["Ta", 0.196, 0.3672, 0.7657], ["Ta", 0.1548, 0.0055, 0.6677], ["N", 0.1265, 0.838, 0.6459], ["O", 0.9602, 0.6127, 0.7964], ["N", 0.1573, 0.1843, 0.6924], ["O", 0.6703, 0.1482, 0.7542], ["O", 0.8124, 0.7738, 0.8109], ["O", 0.1206, 0.241, 0.8562]]}, "structure_after_r2scan": {"lattice_angstrom": [[9.567, 5.524, 0.0], [-9.567, 5.524, 0.0], [0.0, 0.0, 46.507]], "sites_fractional": [["Ga", 0.9995, 0.5048, 0.6038], ["Ga", 0.1627, 0.8319, 0.6055], ["Ga", 1.0, 0.0028, 0.6034], ["Ga", 0.1643, 0.3351, 0.6035], ["Ga", 0.3343, 0.6664, 0.603], ["Ga", 0.3322, 0.1646, 0.6009], ["Ga", 0.5007, 0.4984, 0.6011], ["Ga", 0.6655, 0.8346, 0.6017], ["Ga", 0.4988, 0.9997, 0.6029], ["Ga", 0.6626, 0.3313, 0.6041], ["Ga", 0.8277, 0.6655, 0.6051], ["Ga", 0.832, 0.1693, 0.6038], ["N", 0.1678, 0.6688, 0.5904], ["N", 0.3295, 0.995, 0.5894], ["N", 0.1676, 0.17, 0.5892], ["N", 0.3327, 0.4989, 0.5897], ["N", 0.4982, 0.8332, 0.589], ["N", 0.4985, 0.33, 0.5885], ["N", 0.6666, 0.6691, 0.5892], ["N", 0.8338, 0.003, 0.5895], ["N", 0.6658, 0.1673, 0.5891], ["N", 0.829, 0.5007, 0.59], ["N", 0.9955, 0.8323, 0.5906], ["N", 0.9981, 0.3368, 0.5897], ["Ga", 0.1666, 0.6673, 0.548], ["Ga", 0.3326, 0.9984, 0.5475], ["Ga", 0.1667, 0.1674, 0.5473], ["Ga", 0.3328, 0.4996, 0.5475], ["Ga", 0.4996, 0.8336, 0.5473], ["Ga", 0.5005, 0.3325, 0.5469], ["Ga", 0.6679, 0.6675, 0.5473], ["Ga", 0.8339, 0.0011, 0.5476], ["Ga", 0.6669, 0.1671, 0.5476], ["Ga", 0.8324, 0.5001, 0.548], ["Ga", 0.9992, 0.8329, 0.5483], ["Ga", 0.9994, 0.3338, 0.5478], ["N", 0.0, 0.5, 0.5337], ["N", 0.1667, 0.8333, 0.5337], ["N", 0.0, 0.0, 0.5337], ["N", 0.1667, 0.3333, 0.5337], ["N", 0.3333, 0.6667, 0.5337], ["N", 0.3333, 0.1667, 0.5337], ["N", 0.5, 0.5, 0.5337], ["N", 0.6667, 0.8333, 0.5337], ["N", 0.5, 0.0, 0.5337], ["N", 0.6667, 0.3333, 0.5337], ["N", 0.8333, 0.6667, 0.5337], ["N", 0.8333, 0.1667, 0.5337], ["Ga", 0.0, 0.5, 0.4916], ["Ga", 0.1667, 0.8333, 0.4916], ["Ga", 0.0, 0.0, 0.4916], ["Ga", 0.1667, 0.3333, 0.4916], ["Ga", 0.3333, 0.6667, 0.4916], ["Ga", 0.3333, 0.1667, 0.4916], ["Ga", 0.5, 0.5, 0.4916], ["Ga", 0.6667, 0.8333, 0.4916], ["Ga", 0.5, 0.0, 0.4916], ["Ga", 0.6667, 0.3333, 0.4916], ["Ga", 0.8333, 0.6667, 0.4916], ["Ga", 0.8333, 0.1667, 0.4916], ["N", 0.1667, 0.6667, 0.4778], ["N", 0.3333, 1.0, 0.4778], ["N", 0.1667, 0.1667, 0.4778], ["N", 0.3333, 0.5, 0.4778], ["N", 0.5, 0.8333, 0.4778], ["N", 0.5, 0.3333, 0.4778], ["N", 0.6667, 0.6667, 0.4778], ["N", 0.8333, 1.0, 0.4778], ["N", 0.6667, 0.1667, 0.4778], ["N", 0.8333, 0.5, 0.4778], ["N", 0.0, 0.8333, 0.4778], ["N", 1.0, 0.3333, 0.4778], ["Ga", 0.1667, 0.6667, 0.4358], ["Ga", 0.3333, 1.0, 0.4358], ["Ga", 0.1667, 0.1667, 0.4358], ["Ga", 0.3333, 0.5, 0.4358], ["Ga", 0.5, 0.8333, 0.4358], ["Ga", 0.5, 0.3333, 0.4358], ["Ga", 0.6667, 0.6667, 0.4358], ["Ga", 0.8333, 1.0, 0.4358], ["Ga", 0.6667, 0.1667, 0.4358], ["Ga", 0.8333, 0.5, 0.4358], ["Ga", 0.0, 0.8333, 0.4358], ["Ga", 1.0, 0.3333, 0.4358], ["N", 0.0, 0.5, 0.422], ["N", 0.1667, 0.8333, 0.422], ["N", 0.0, 0.0, 0.422], ["N", 0.1667, 0.3333, 0.422], ["N", 0.3333, 0.6667, 0.422], ["N", 0.3333, 0.1667, 0.422], ["N", 0.5, 0.5, 0.422], ["N", 0.6667, 0.8333, 0.422], ["N", 0.5, 0.0, 0.422], ["N", 0.6667, 0.3333, 0.422], ["N", 0.8333, 0.6667, 0.422], ["N", 0.8333, 0.1667, 0.422], ["Ga", 0.0, 0.5, 0.3799], ["Ga", 0.1667, 0.8333, 0.3799], ["Ga", 0.0, 0.0, 0.3799], ["Ga", 0.1667, 0.3333, 0.3799], ["Ga", 0.3333, 0.6667, 0.3799], ["Ga", 0.3333, 0.1667, 0.3799], ["Ga", 0.5, 0.5, 0.3799], ["Ga", 0.6667, 0.8333, 0.3799], ["Ga", 0.5, 0.0, 0.3799], ["Ga", 0.6667, 0.3333, 0.3799], ["Ga", 0.8333, 0.6667, 0.3799], ["Ga", 0.8333, 0.1667, 0.3799], ["N", 0.1667, 0.6667, 0.3662], ["N", 0.3333, 1.0, 0.3662], ["N", 0.1667, 0.1667, 0.3662], ["N", 0.3333, 0.5, 0.3662], ["N", 0.5, 0.8333, 0.3662], ["N", 0.5, 0.3333, 0.3662], ["N", 0.6667, 0.6667, 0.3662], ["N", 0.8333, 1.0, 0.3662], ["N", 0.6667, 0.1667, 0.3662], ["N", 0.8333, 0.5, 0.3662], ["N", 0.0, 0.8333, 0.3662], ["N", 1.0, 0.3333, 0.3662], ["H", 0.3333, 1.0, 0.3442], ["H", 0.1667, 0.1667, 0.3442], ["H", 0.3333, 0.5, 0.3442], ["H", 0.5, 0.8333, 0.3442], ["H", 0.6667, 0.6667, 0.3442], ["H", 0.6667, 0.1667, 0.3442], ["H", 0.8333, 0.5, 0.3442], ["H", 0.0, 0.8333, 0.3442], ["H", 1.0, 0.3333, 0.3442], ["Ga", 0.001, 0.4995, 0.0003], ["Ga", 0.1696, 0.8337, 0.999], ["Ga", 0.9996, 0.9995, 0.0012], ["Ga", 0.1696, 0.3323, 0.0001], ["Ga", 0.3384, 0.6665, 0.9988], ["Ga", 0.3328, 0.168, 0.9972], ["Ga", 0.5022, 0.4981, 0.001], ["Ga", 0.6692, 0.8327, 0.0023], ["Ga", 0.5039, 0.001, 0.999], ["Ga", 0.6669, 0.3336, 0.9997], ["Ga", 0.8315, 0.6608, 0.0026], ["Ga", 0.835, 0.1664, 0.9994], ["N", 0.1704, 0.6657, 0.0128], ["N", 0.3375, 0.0027, 0.0121], ["N", 0.1661, 0.1658, 0.0138], ["N", 0.335, 0.4987, 0.0134], ["N", 0.5018, 0.8346, 0.0139], ["N", 0.4996, 0.3314, 0.0139], ["N", 0.6673, 0.6658, 0.0148], ["N", 0.8339, 0.001, 0.0145], ["N", 0.6688, 0.1676, 0.0131], ["N", 0.8352, 0.4967, 0.0146], ["N", 0.0003, 0.8311, 0.0144], ["N", 0.0024, 0.3324, 0.0136], ["Ga", 0.1674, 0.6667, 0.0552], ["Ga", 0.3342, 0.0011, 0.0548], ["Ga", 0.1671, 0.1669, 0.0556], ["Ga", 0.3333, 0.5, 0.0556], ["Ga", 0.4997, 0.8338, 0.0557], ["Ga", 0.4995, 0.3325, 0.0555], ["Ga", 0.6665, 0.6664, 0.0565], ["Ga", 0.8338, 0.0008, 0.0561], ["Ga", 0.6669, 0.1668, 0.0553], ["Ga", 0.8335, 0.499, 0.0562], ["Ga", 0.0005, 0.8333, 0.056], ["Ga", 0.0004, 0.3329, 0.0556], ["N", 0.0, 0.5, 0.0696], ["N", 0.1667, 0.8333, 0.0696], ["N", 0.0, 0.0, 0.0696], ["N", 0.1667, 0.3333, 0.0696], ["N", 0.3333, 0.6667, 0.0696], ["N", 0.3333, 0.1667, 0.0696], ["N", 0.5, 0.5, 0.0696], ["N", 0.6667, 0.8333, 0.0696], ["N", 0.5, 0.0, 0.0696], ["N", 0.6667, 0.3333, 0.0696], ["N", 0.8333, 0.6667, 0.0696], ["N", 0.8333, 0.1667, 0.0696], ["Ga", 0.0, 0.5, 0.1117], ["Ga", 0.1667, 0.8333, 0.1117], ["Ga", 0.0, 0.0, 0.1117], ["Ga", 0.1667, 0.3333, 0.1117], ["Ga", 0.3333, 0.6667, 0.1117], ["Ga", 0.3333, 0.1667, 0.1117], ["Ga", 0.5, 0.5, 0.1117], ["Ga", 0.6667, 0.8333, 0.1117], ["Ga", 0.5, 0.0, 0.1117], ["Ga", 0.6667, 0.3333, 0.1117], ["Ga", 0.8333, 0.6667, 0.1117], ["Ga", 0.8333, 0.1667, 0.1117], ["N", 0.1667, 0.6667, 0.1255], ["N", 0.3333, 1.0, 0.1255], ["N", 0.1667, 0.1667, 0.1255], ["N", 0.3333, 0.5, 0.1255], ["N", 0.5, 0.8333, 0.1255], ["N", 0.5, 0.3333, 0.1255], ["N", 0.6667, 0.6667, 0.1255], ["N", 0.8333, 1.0, 0.1255], ["N", 0.6667, 0.1667, 0.1255], ["N", 0.8333, 0.5, 0.1255], ["N", 0.0, 0.8333, 0.1255], ["N", 1.0, 0.3333, 0.1255], ["Ga", 0.1667, 0.6667, 0.1675], ["Ga", 0.3333, 1.0, 0.1675], ["Ga", 0.1667, 0.1667, 0.1675], ["Ga", 0.3333, 0.5, 0.1675], ["Ga", 0.5, 0.8333, 0.1675], ["Ga", 0.5, 0.3333, 0.1675], ["Ga", 0.6667, 0.6667, 0.1675], ["Ga", 0.8333, 1.0, 0.1675], ["Ga", 0.6667, 0.1667, 0.1675], ["Ga", 0.8333, 0.5, 0.1675], ["Ga", 0.0, 0.8333, 0.1675], ["Ga", 1.0, 0.3333, 0.1675], ["N", 0.0, 0.5, 0.1813], ["N", 0.1667, 0.8333, 0.1813], ["N", 0.0, 0.0, 0.1813], ["N", 0.1667, 0.3333, 0.1813], ["N", 0.3333, 0.6667, 0.1813], ["N", 0.3333, 0.1667, 0.1813], ["N", 0.5, 0.5, 0.1813], ["N", 0.6667, 0.8333, 0.1813], ["N", 0.5, 0.0, 0.1813], ["N", 0.6667, 0.3333, 0.1813], ["N", 0.8333, 0.6667, 0.1813], ["N", 0.8333, 0.1667, 0.1813], ["Ga", 0.0, 0.5, 0.2234], ["Ga", 0.1667, 0.8333, 0.2234], ["Ga", 0.0, 0.0, 0.2234], ["Ga", 0.1667, 0.3333, 0.2234], ["Ga", 0.3333, 0.6667, 0.2234], ["Ga", 0.3333, 0.1667, 0.2234], ["Ga", 0.5, 0.5, 0.2234], ["Ga", 0.6667, 0.8333, 0.2234], ["Ga", 0.5, 0.0, 0.2234], ["Ga", 0.6667, 0.3333, 0.2234], ["Ga", 0.8333, 0.6667, 0.2234], ["Ga", 0.8333, 0.1667, 0.2234], ["N", 0.1667, 0.6667, 0.2371], ["N", 0.3333, 1.0, 0.2371], ["N", 0.1667, 0.1667, 0.2371], ["N", 0.3333, 0.5, 0.2371], ["N", 0.5, 0.8333, 0.2371], ["N", 0.5, 0.3333, 0.2371], ["N", 0.6667, 0.6667, 0.2371], ["N", 0.8333, 1.0, 0.2371], ["N", 0.6667, 0.1667, 0.2371], ["N", 0.8333, 0.5, 0.2371], ["N", 0.0, 0.8333, 0.2371], ["N", 1.0, 0.3333, 0.2371], ["H", 0.3333, 1.0, 0.2591], ["H", 0.1667, 0.1667, 0.2591], ["H", 0.3333, 0.5, 0.2591], ["H", 0.5, 0.8333, 0.2591], ["H", 0.6667, 0.6667, 0.2591], ["H", 0.6667, 0.1667, 0.2591], ["H", 0.8333, 0.5, 0.2591], ["H", 0.0, 0.8333, 0.2591], ["H", 1.0, 0.3333, 0.2591], ["Ta", 0.6582, 0.4721, 0.9323], ["O", 0.5487, 0.2846, 0.7505], ["O", 0.8106, 0.6554, 0.6464], ["O", 0.5057, 0.3231, 0.6907], ["Ta", 0.287, 0.2887, 0.9295], ["O", 0.4227, 0.966, 0.8868], ["O", 0.2369, 0.0852, 0.7453], ["O", 0.2277, 0.5543, 0.7005], ["Ta", 0.8175, 0.701, 0.8843], ["Ta", 0.4864, 0.1472, 0.6664], ["Ta", 0.8295, 0.8574, 0.7136], ["O", 0.9963, 0.0231, 0.8067], ["O", 0.6386, 0.8703, 0.8275], ["La", 0.3003, 0.8138, 0.9212], ["Ta", 0.0408, 0.4907, 0.7187], ["N", 0.929, 0.8751, 0.7474], ["N", 0.6516, 0.3191, 0.6459], ["O", 0.8304, 0.65, 0.9623], ["Ta", 0.3912, 0.6488, 0.68], ["O", 0.0693, 0.6674, 0.7055], ["O", 0.8645, 0.3209, 0.793], ["O", 0.5341, 0.0013, 0.9584], ["N", 0.8566, 0.879, 0.8678], ["N", 0.3075, 0.1954, 0.9587], ["Ta", 0.3031, 0.8633, 0.7855], ["O", 0.0995, 0.1726, 0.9122], ["N", 0.9564, 0.3182, 0.8992], ["N", 0.8419, 0.1606, 0.9576], ["O", 0.2332, 0.68, 0.7977], ["N", 0.1072, 0.621, 0.8993], ["O", 0.8504, 0.1083, 0.848], ["O", 0.6522, 0.541, 0.852], ["Ta", 0.4795, 0.3888, 0.7738], ["O", 0.0245, 0.4685, 0.8419], ["O", 0.4347, 0.9518, 0.8122], ["O", 0.9916, 0.8602, 0.6888], ["N", 0.52, 0.0156, 0.6438], ["N", 0.6671, 0.6531, 0.9132], ["O", 0.9909, 0.4682, 0.9605], ["Ta", 0.0715, 0.0067, 0.7707], ["O", 0.5106, 0.8378, 0.6932], ["O", 0.53, 0.57, 0.785], ["Ta", 0.0438, 0.4793, 0.8028], ["Ta", 0.556, 0.3616, 0.8709], ["N", 0.9806, 0.5247, 0.6442], ["N", 0.7885, 0.4949, 0.9031], ["O", 0.6644, 0.3555, 0.9611], ["Ta", 0.8387, 0.3681, 0.6638], ["N", 0.9141, 0.6336, 0.8546], ["O", 0.6616, 0.8536, 0.6415], ["O", 0.3365, 0.1358, 0.641], ["Ta", 0.3204, 0.2137, 0.7152], ["O", 0.5257, 0.5219, 0.9613], ["N", 0.8121, 0.4922, 0.6873], ["Ta", 0.2629, 0.3237, 0.8336], ["O", 0.9848, 0.8078, 0.9069], ["O", 0.3739, 0.4989, 0.8488], ["O", 0.674, 0.4211, 0.7948], ["Ta", 0.6327, 0.5064, 0.6722], ["O", 0.6772, 0.8408, 0.9617], ["La", 0.4436, 0.6658, 0.8153], ["Ta", 0.8121, 0.5967, 0.8199], ["O", 0.7685, 0.0408, 0.9031], ["O", 0.35, 0.4934, 0.9164], ["N", 0.316, 0.2756, 0.795], ["O", 0.165, 0.9102, 0.7882], ["N", 0.3248, 0.0536, 0.6927], ["O", 0.5374, 0.4914, 0.6388], ["Ta", 0.4992, 0.6453, 0.9335], ["O", 0.8578, 0.4292, 0.7397], ["N", 0.3569, 0.3796, 0.741], ["N", 0.1502, 0.8297, 0.9591], ["N", 0.0309, 0.046, 0.6433], ["N", 0.1831, 0.4094, 0.8052], ["O", 0.0543, 0.1705, 0.7582], ["Ta", 0.9959, 0.3268, 0.9412], ["O", 0.391, 0.2624, 0.8502], ["O", 0.8391, 0.0127, 0.6895], ["O", 0.6176, 0.1021, 0.6958], ["O", 0.1635, 0.3419, 0.9586], ["Ta", 0.956, 0.5013, 0.8804], ["N", 0.8287, 0.1702, 0.646], ["Ta", 0.0232, 0.1837, 0.6667], ["O", 0.6848, 0.89, 0.7355], ["Ta", 0.8324, 0.9329, 0.8315], ["O", 0.5309, 0.8185, 0.9159], ["N", 0.4832, 0.3425, 0.9104], ["O", 0.654, 0.2739, 0.8614], ["Ta", 0.9844, 0.817, 0.9469], ["O", 0.4091, 0.8838, 0.7503], ["Ta", 0.9745, 0.6775, 0.6706], ["Ta", 0.7295, 0.3177, 0.7661], ["O", 0.3736, 0.6746, 0.9602], ["O", 0.977, 0.9686, 0.9621], ["Ta", 0.5797, 0.9743, 0.7295], ["O", 0.1376, 0.334, 0.6429], ["N", 0.1123, 0.466, 0.7542], ["O", 0.7259, 0.6756, 0.7008], ["O", 0.9606, 0.331, 0.6931], ["La", 0.5879, 0.0374, 0.8574], ["Ta", 0.9545, 0.1544, 0.8843], ["Ta", 0.6716, 0.9993, 0.6626], ["O", 0.4824, 0.5521, 0.6858], ["Ta", 0.6755, 0.9827, 0.9398], ["O", 0.3487, 0.6585, 0.6424], ["Ta", 0.1937, 0.3505, 0.7654], ["Ta", 0.1584, 0.9991, 0.6667], ["N", 0.1293, 0.8302, 0.6461], ["O", 0.9571, 0.5968, 0.7972], ["N", 0.1614, 0.1787, 0.6927], ["O", 0.6718, 0.1277, 0.7547], ["O", 0.8052, 0.7551, 0.8116], ["O", 0.1113, 0.2185, 0.8572]]}, "definitions": "The barrier for holes is the channel's valence edge less the insulator's, and that for electrons is the insulator's conduction edge less the channel's. By our own rule, the glass's valence edge passes over one filled level for every 20 anions, which in oxides usually puts it 0.2 to 0.7 eV under the highest, and with nitrogen can put it further. Its conduction edge passes over up to as many empty levels that are spread over fewer than ten atoms.", "run_times": ["r²SCAN and HSE06 on the channel's crystal (4 atoms): 11 s on 16 vCPUs (Intel Xeon).", "melt, quench and vibrations of the glass with PET-MAD, 6 runs (99 atoms): 2,237 to 3,232 s each on 4 vCPUs (AMD EPYC).", "r²SCAN relaxation of the glass in the DFT code, 6 runs (99 atoms): 227 to 2,453 s each on 16 vCPUs (AMD EPYC, Intel Xeon).", "levels of the glass in the DFT code, once with HSE06 and twice with dielectric-dependent PBE0, 6 runs (99 atoms): 303 to 425 s each on 16 vCPUs (Intel Xeon).", "melt and quench of the insulator on the channel with PET-MAD, 10 runs (281 atoms): 1,267 to 1,944 s each on 16 vCPUs (AMD EPYC).", "r²SCAN relaxation of the stack in the DFT code, 10 runs (371 atoms): 346 to 812 s each on 16 vCPUs (AMD EPYC, Intel Xeon)."]}